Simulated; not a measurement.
{"formula": "Y3Au3Sb4", "space_group": "I-43d", "property": "point defect", "of": {"defect": "Sb vacancy"}, "method": {"name": "r²SCAN supercell at one k-point, searched from several starting structures in PBEsol, corrected for its size, and set against HSE06's band edges", "program": "VASP 6.6.1, with our DFT code for the band edges and the permittivity, and pydefect 0.10.1 for the correction", "known_error": "Seven anion vacancies' levels were 0.6 eV from measured ones on average; formation energies were 0.5 eV off for Schottky and Frenkel pairs, nearly all in halides, and a like calculation of neutral oxygen vacancies was 0.8 eV off."}, "caution": "Some of these results are doubtful; see the notes after them.", "values": {"host_band_gap_eV": 0.97, "stable_charges": [1, 0, -1, -2], "further_charges_may_be_stable": true, "transition_levels": [{"charges": "+1/0", "above_valence_band_eV": 0.63, "below_conduction_band_eV": 0.34}, {"charges": "0/-1", "above_valence_band_eV": 0.75, "below_conduction_band_eV": 0.22}, {"charges": "-1/-2", "above_valence_band_eV": 0.93, "below_conduction_band_eV": 0.04}], "formation_energy_with_fermi_level_at_valence_band_top_eV": {"+1": 1.54, "0": 2.18, "-1": 2.93, "-2": 3.85, "-3": 4.87}, "formation_energy_with_fermi_level_in_mid_gap_eV": 2.03, "growth_for_these_energies": {"favours_the_defect": "most", "chemical_potentials_from_elements_at_0_K_eV": {"Sb": -0.35}, "in_equilibrium_with": ["solid YAu₃ from the Materials Project", "solid YSb from the Materials Project"]}, "opposite_growth": {"chemical_potentials_from_elements_at_0_K_eV": {"Sb": 0.0}, "in_equilibrium_with": ["elemental Sb"], "adds_to_formation_energy_eV": 0.35}, "unpaired_electrons": {"+1": 0, "0": 1, "-1": null, "-2": 1}, "capture_of_a_carrier": {"charge_before": 0, "captures": "hole", "zero_phonon_line_eV": 0.63, "relaxation_energy_eV": 0.07, "mean_phonon_energy_meV": null, "huang_rhys_factor": null, "classical_barrier_to_nonradiative_capture_eV": null, "emission_peak_if_radiative_eV": 0.57, "emission_width_at_300_K_eV": 0.14}}, "structure": {"cell": {"a": 9.908}, "sites": [["Y", "12a", 0.375, 0, 0.25], ["Au", "12b", 0.875, 0, 0.25], ["Sb", "16c", 0.0867, 0.0867, 0.0867]], "relaxed_in": "r²SCAN", "starting_structure": "a measured one from the Crystallography Open Database"}, "ground_state": {"method": "r²SCAN", "program": "our DFT code", "energy_above_hull_meV_per_atom": 0, "magnetic_order": "none"}, "notes_on_the_results": {"notes": ["Charges from +3 to −3 were calculated, in a supercell of 60 atoms whose images lie 9.9 Å apart. There, at one mean-value k-point, away from Γ, VASP relaxed 16 defect structures with PBEsol, and then, with r²SCAN, the best at each charge that the defect held. A relaxation stops, often at its first step in the second functional, once it is predicted to gain under 4 meV more in the first or 8 meV in the second, and that gain is counted. One that runs out of steps may have up to 50 meV left. The size correction (after Kumagai and Oba) uses a static permittivity of 31.", "Aligned by the mean electrostatic potential, HSE06's valence-band top lies 0.16 eV below r²SCAN's, and its conduction-band bottom 0.02 eV above r²SCAN's, whose gap is 0.79 eV with the supercell's settings. These values leave out spin–orbit coupling, which narrows the ground state's gap by 0.07 eV. Unless it is said below, a deep level stays put while those edges move, so its depth changes by that edge's shift.", "At a charge of +1, its 3 nearest Au (at first 2.78 Å away) move by under 0.05 Å on average, and its 3 nearest Y (at first 3.39 Å away) move about 0.1 Å outwards. At a charge of 0, with one unpaired electron and 47% of the atoms' spin on four Y and one Au, its 3 nearest Au (at first 2.78 Å away) move about 0.05 Å inwards, and its 3 nearest Y (at first 3.39 Å away) move about 0.1 Å outwards. At a charge of −1, its 3 nearest Au (at first 2.78 Å away) move about 0.05 Å inwards, and its 3 nearest Y (at first 3.39 Å away) move about 0.05 Å outwards. At a charge of −2, with one unpaired electron and 48% of the atoms' spin on five Y and two Au, its 3 nearest Au (at first 2.78 Å away) move about 0.05 Å inwards, and its 3 nearest Y (at first 3.39 Å away) move about 0.05 Å outwards.", "At a charge of 0 the defect can capture a hole from the valence-band top, which frees 0.63 eV. The atoms then move, by 2.1 amu^½ Å in mass-weighted distance, and give 0.07 eV to phonons, so the emission peaks at 0.57 eV. They relax too little within the cell for the phonons' energy to be told from noise, but by a classical estimate the band is 0.14 eV wide at half its height at 300 K. As it came, that energy is 13 meV, for a Huang–Rhys factor of 5.0, which is only for information. The two states' parabolas cross 1.2 eV up, which is the classical barrier to capture without light. Any error in HSE06's gap passes into these energies. With so little relaxation the barrier can't be told from noise either. In our tests in GaN, this method's emission peaks were 0.15 to 0.9 eV too low.", "The spin isn't settled, since with two unpaired electrons the charge of −1 lies only about 0.08 eV higher than with none. That near the conduction-band bottom, and at so high a charge, (−1/−2) may not lie in the gap at all, given the error of the correction for the cell's size.", "These further numbers aren't settled. States at a charge of +3 and +2 aren't counted, since a carrier is too loosely held for this method to be trusted on its energy. If they are counted, then by r²SCAN's own states, at +3, +2, +1, 0, −1, −2 and −3, (+3/+2) lies 0.00 eV above the valence-band top, and (+2/+1) lies 0.10 eV above the valence-band top. A carrier in a wide orbital is counted from its band edge there, and moves with it from r²SCAN to HSE06. The energy of so spread a hole depends on the cell. At its one k-point, the perfect crystal's highest filled level lies 0.10 eV below the valence-band top.", "The charges 0 and −1 are stable by 0.09 eV at most, which is within this method's error, so they may not all be stable. Each charge's spin was chosen at a k-point that splits degenerate levels, and in PBEsol unless another came close there, so a higher one may be the true one.", "The remaining notes are on the crystal's structure and ground state.", "Without spin–orbit coupling, a narrow gap in r²SCAN of a compound of Sb, Te, Hg or Tl can be too wide as well as too narrow."]}, "run_times": {"this_property": ["Our DFT code, r²SCAN single point (20 atoms, 3×3×3 k-mesh): 10 s on 4 vCPUs (AMD EPYC).", "Our DFT code, HSE06 single point with band energies (20 atoms, 32 k-points, bands at 1 k-point): 2.7 min on 16 vCPUs (AMD EPYC).", "Our DFT code, r²SCAN single point with band energies (20 atoms, 32 k-points, bands at 4 k-points): 15 s on 4 vCPUs (AMD EPYC).", "Our DFT code, r²SCAN DFPT Γ-point phonons, permittivity and Born charges with their ground state (20 atoms, 4×4×4 k-mesh, further k-points of its own for the field's response): 4.9 min on 16 vCPUs (AMD EPYC).", "pydefect, finite-size charge corrections, 23 runs: 2 to 3 s each on 4 vCPUs, summing to 52 s.", "Its runs, timed or not, include those on the perfect crystal, and any on an element, but not those behind its hull of competing phases."]}}